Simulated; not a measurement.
{"formula": "La2AcO4Br", "space_group": "P4/mmm", "property": "electric field gradients and quadrupole couplings", "method": {"name": "r²SCAN", "program": "dft", "known_error": "In our tests on 74 crystals, 83 quadrupole couplings of various elements lay typically 10% from the measured ones, and within 25% four times in five, though small ones can be far off."}, "notes": ["The gradients are for atoms at rest. Vzz is the tensor's principal value of largest size. A coupling is the size of eQVzz/h, for the isotope's tabulated quadrupole moment Q (Stone, IAEA, INDC(NDS)-0833, 2021).", "We haven't compared a gradient at Ac with measurement, so the known error doesn't cover it.", "The values leave out spin–orbit coupling.", "The remaining notes are on the crystal's structure and ground state.", "The gap in r²SCAN is typically 20 to 30% too narrow, by our tests."], "values": {"sites": {"La": {"Vzz_1e21_V_per_m2": 22.1, "asymmetry": 0.0, "isotope": "139La", "quadrupole_coupling_size_MHz": 110, "highest_NQR_line_MHz": 23.6}, "Ac": {"Vzz_1e21_V_per_m2": -14.1, "asymmetry": 0.0}, "O": {"Vzz_1e21_V_per_m2": -1.71, "asymmetry": 0.06, "isotope": "17O", "quadrupole_coupling_size_MHz": 1.06, "highest_NQR_line_MHz": 0.317}, "Br": {"Vzz_1e21_V_per_m2": -5.93, "asymmetry": 0.0, "Vzz_axis": "along c", "isotope": "79Br", "quadrupole_coupling_size_MHz": 44.3, "highest_NQR_line_MHz": 22.1}}}, "structure": {"cell": {"a": 4.156, "c": 9.654}, "sites": [["La", "2g", 0, 0, 0.2669], ["Ac", "1c", 0.5, 0.5, 0], ["O", "4i", 0, 0.5, 0.1621], ["Br", "1d", 0.5, 0.5, 0.5]], "relaxed_in": "r²SCAN", "starting_structure": "a calculated one from the Alexandria database"}, "ground_state": {"method": "r²SCAN", "program": "dft", "energy_above_hull_meV_per_atom": 44, "magnetic_order": "none"}, "notes_on_the_results": {"notes": ["By Löwdin's projections, Br's p orbital along the axis of Vzz holds 1.84 electrons, and the two across it 1.83 each on average. These counts move charge from anions to cations, so they compare only between sites with like neighbours, and to about 0.03 electron. In our tests an imbalance of under 0.2 electron followed the gradient poorly."]}, "run_times": {"this_property": ["r²SCAN single point with electric field gradients (8 atoms, 256 k-points): 12 s on 4 vCPUs (Intel Xeon).", "r²SCAN single point (8 atoms, 256 k-points): 22 s on 4 vCPUs (Intel Xeon).", "Together these used 2.3 vCPU-minutes."]}}